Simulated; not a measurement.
{"step": "WCl5* → WCl4* + Cl*", "covered_by": "W*, 23 in the cell, or 18.5 a nm²", "face": "tetragonal WSi₂(112)", "about": "Part of a network of reactions for the thermal atomic layer deposition of WSi2 on itself. The slab was cut from the crystal at rev-vdW-DF2's lattice (a = 3.226, c = 7.858 Å), and is 8.4 Å thick, with its lowest 57% of atoms held and Si outermost. In rev-vdW-DF2 it had the lowest surface energy of 19 endings of 9 low-index faces that aren't polar, each in its smallest cell, at chemical potentials midway between those of the film's equilibria with its two neighbouring solids. In rev-vdW-DF2's tests of this slab with Cl, CO and an adatom, a finer k-mesh than the energies' moved an energy of adsorption by up to 0.005 eV (0.3%), a wider cell (where the site was the same) by 0.04 eV (2.4%), and more held layers by 0.09 eV (5.5%), where the percentages are of those energies' mean size. Its outer atoms shift off their symmetric places, in patterns that lie within 0.02 eV a cell of one another. The film is taken to be this form of the crystal, though it may grow in another, or be amorphous.", "method": "Plane-wave PAW DFT in our DFT code. rev-vdW-DF2 made the structures and vibrations, from starts that learned potentials proposed, and r²SCAN+rVV10, optB88-vdW and RPBE are single points on those structures. optB88-vdW is close kin to rev-vdW-DF2, so their agreement shows little. RPBE has no dispersion, so it binds large fragments too weakly, to the slab and to each other. A star marks what is adsorbed. Energies are electronic, with no zero-point energy unless they say so. PET-MAD ran with D3 dispersion. The slab is W24Si60, with its lowest 48 atoms held, in a cell of 1.24 nm² by 27.5 Å, with a dipole correction. Its k-mesh is 2×2 shifted for structures and 3×3 for energies, which are extrapolated from a Gaussian smearing of 0.2 eV. Each energy had a search for lower electronic states. rev-vdW-DF2's also tested for a magnet, and the other methods have spin only where it found one. In a bond or a structure the slab's atoms are marked (s) and the layer's (l), and z is from the slab's highest atom under the layer alone. Atoms count as bonded within 1.22 times the sum of their covalent radii plus 0.1 Å, and hollows of different stacking aren't told apart. Wavenumbers are with the slab held still, so by the reduced mass the stretch of a bond to one of its atoms is too low, by up to about half where that atom is much the lighter. The layer is held still too, so the stretch of a heavy atom's bond to one of its light atoms can be several times too low. The layer serves as the surface. Its atoms stay near their places in the lowest arrangement found in which all touch the slab, and none of the slab's moves by over about 1.8 Å. Each energy is taken against that layer alone. Whatever the equation names is added to the whole layer. Whether such a layer would form, or last at a process's temperature, isn't tested here. Each reactant and product is at its lowest found, in a cell of its own with the whole layer.", "the_layer_alone_in_rev-vdW-DF2": {"copies_by_their_bonds": {"W to 1 Si": 8, "W to 5 Si and 2 W": 5, "W to 2 Si": 4, "W to 3 Si and 1 W": 3, "W to 2 Si and 1 W": 2, "W to 5 Si and 1 W": 1}, "contacts_of_bonding_length_between_copies": {"W–W": 73}}, "search": "The learned potential PET-MAD began 18 scans and 40 guesses with the bonds half made, and refined the lowest. DFT tried 3 of its lowest paths, and a lower one may exist. Moves between sites are taken to be faster than the step.", "known_errors": ["Against 15 barriers of small molecules on Ru, Rh, Ir and NiAl, derived from measurements (three are those of functionals that match molecular beams, one of them RPBE), the mean absolute error was 0.41 eV (46% of the mean size) in rev-vdW-DF2, 0.50 (55%) in r²SCAN+rVV10, 0.35 (39%) in optB88-vdW and 0.16 (18%) in RPBE. On average rev-vdW-DF2 put the 7 from the gas 0.56 eV (77%) too low, the 5 splittings on the surface 0.29 eV (31%) too low and the 3 recombinations 0.28 eV (22%) too high. In rev-vdW-DF2, 29 differences between them of over 0.2 eV (0.87 on average) were 58% off, and 86% had the right sign. So rev-vdW-DF2 missed our pass mark (0.2 eV and 25%, with differences under 50% off and 85% right in sign). RPBE met it. Trends between faces are barely tested. No measured case had a halogen, a precursor or a large ligand, or was on Mo or a silicide.", "In all 26 whole reactions that were checked against tabulated enthalpies (of metal halides, carbonyls and RuO₄), all four methods put the way from the gaseous precursor to the film too far uphill, by a mean 1.6 to 1.9 eV a molecule (47% to 57% of the mean size). Their spread doesn't show this error, and how it's shared among the steps is unknown.", "That check is of clean faces. Among spectators only two values were checked, water's binding among O on Ru and CO's barrier to burning among O on Rh (with 0.44 of a layer, against the measured 0.5), and the mean absolute error was 0.18 eV (20% of the mean size) in rev-vdW-DF2, 0.33 (37%) in r²SCAN+rVV10, 0.18 (21%) in optB88-vdW and 0.27 (30%) in RPBE. These are too few for a pass.", "A lower arrangement may exist. A fragment that is no step's reactant has seldom had such a start.", "Of 161 random states and tops on covered faces, a search twice as long from another seed found one lower by over 0.1 eV for 29 (18%), by 1.12 eV at most, and only a higher one for 25. It found one for 1 of the 2 that had none.", "In 14 random cases with no spin in the narrower cells, VASP's r²SCAN+rVV10 gave the saddles' heights over their two ends within 0.008 eV of this program's on average (1.0% of their mean size), and 0.04 eV at worst."], "outcome": "The top is a saddle that was converged on DFT's forces, with a negative curvature along its mode. DFT relaxations from its two sides gave the structures before and after it. Those could stop at 0.05 eV/Å, so either may be a shelf and no true minimum. The saddle's mode hardly changes the reacting W–Cl distance, so it's mainly another motion, such as a turn, a slide or an approach to the slab.", "top_above_the_reactants_eV": {"covered": {"rev-vdW-DF2": 0.12, "r²SCAN+rVV10": 0.07, "optB88-vdW": 0.09, "RPBE": 0.1, "range": "0.05 eV, of values near zero (0.05 eV without RPBE)"}, "clean": {"rev-vdW-DF2": 0.1, "r²SCAN+rVV10": 0.07, "optB88-vdW": 0.08, "RPBE": -0.04}}, "top_above_the_free_molecule_eV": {"covered": {"rev-vdW-DF2": -7.96, "r²SCAN+rVV10": -8.79, "optB88-vdW": -7.82, "RPBE": -5.93, "range": "2.86 eV, 38% of their mean size (0.97 eV without RPBE)", "signs": "agree"}, "clean": {"rev-vdW-DF2": -2.8, "r²SCAN+rVV10": -3.12, "optB88-vdW": -2.8, "RPBE": -1.35}}, "rise_of_the_top_from_the_clean_face_eV": {"rev-vdW-DF2": -5.16, "r²SCAN+rVV10": -5.66, "optB88-vdW": -5.02, "RPBE": -4.58, "range": "1.08 eV, 21% of their mean size (0.64 eV without RPBE)", "signs": "agree"}, "rates": {"about": "By transition-state theory, at kT/h over the highest in free energy of the top and the two sides, with no tunnelling, diffusion or count of equivalent paths. Where two fragments meet, a constant is per site, and is to be multiplied by both coverages. The adsorbate's atoms vibrate harmonically on a rigid slab, with imaginary modes and those under 50 cm⁻¹ raised to that, which understates the entropy of what is loosely bound. They leave out the layer's own vibrations and the entropy of its arrangements. The products apart have no energy here, so no rise to them is counted.", "°C": [200, 300, 400], "forward": {"rev-vdW-DF2_zero_point_change_to_the_top_eV": -0.02, "rev-vdW-DF2_prefactor_over_the_top_at_300_°C_per_s": "5.5e+12", "log10_rate_constant_per_s": {"rev-vdW-DF2": [11.6, 11.8, 12.0], "r²SCAN+rVV10": [12.1, 12.2, 12.3], "optB88-vdW": [11.9, 12.1, 12.2], "RPBE": [11.8, 12.0, 12.1], "range": [0.5, 0.4, 0.3], "range_without_RPBE": [0.5, 0.4, 0.3]}}, "from_the_gas": {"about": "Of an ideal gas that is trapped at every collision, and then either leaves or takes this step, on 15 sites a nm².", "collisions_per_site_and_s_at_10_Pa": [4200.0, 3900.0, 3600.0], "log10_chance_per_collision": {"rev-vdW-DF2": [0.0, 0.0, 0.0], "r²SCAN+rVV10": [0.0, 0.0, 0.0], "optB88-vdW": [0.0, 0.0, 0.0], "RPBE": [0.0, 0.0, 0.0], "range": [0.0, 0.0, 0.0], "range_without_RPBE": [0.0, 0.0, 0.0]}}}, "in_rev-vdW-DF2": {"apart": {"WCl5*": "W to 4 W; Cl to 2 W (×4)", "Cl*": "Cl to 2 W"}, "along_the_path": {"before": {"eV_against_the_top_on_the_structures_mesh": -0.1, "parting_W1–Cl2_Å": 2.68, "bonded": "W to 4 W; Cl to 2 W (×4)"}, "top": {"eV_against_the_top_on_the_structures_mesh": 0.0, "parting_W1–Cl2_Å": 2.67, "bonded": "W to 4 W; Cl to 2 W (×3); Cl to 3 W"}, "after": {"eV_against_the_top_on_the_structures_mesh": -0.77, "parting_W1–Cl2_Å": 3.48, "bonded": "W to 4 W; Cl to 2 W (×4)"}}, "at_the_top": {"bonds_to_the_slab_Å": {"W1–W(l)": [2.7, 2.7, 2.71, 2.8], "Cl2–W(l)": [2.48, 2.55], "Cl3–W(l)": [2.61, 2.76, 2.91], "Cl5–W(l)": [2.47, 2.62], "Cl6–W(l)": [2.45, 2.53]}, "own_bonds_Å": {"W1–Cl2": 2.67, "W1–Cl3": 2.59, "W1–Cl4": 2.38, "W1–Cl5": 2.63, "W1–Cl6": 2.66}, "bader_charge_e": -1.88, "bader_charges_e": {"W1": 0.93, "Cl2": -0.56, "Cl3": -0.56, "Cl4": -0.57, "Cl5": -0.56, "Cl6": -0.56}, "work_function_eV": {"the_layer_alone": 4.53, "with_it": 5.1}, "wavenumbers_cm-1": "63i 72 79 102 110 114 123 127 130 146 166 181 186 218 251 258 271 313", "structure_Å": "W1 0.00 0.00 3.98; Cl2 -2.58 0.33 4.57; Cl3 0.48 2.53 4.21; Cl4 0.10 -0.10 6.36; Cl5 -0.47 -2.58 4.25; Cl6 2.59 -0.51 4.29; W(l) -0.65 1.71 2.00; W(l) 0.43 -0.85 1.35; W(l) 1.94 1.05 2.41; W(l) -2.00 -1.21 2.63; W(l) -3.71 1.22 2.54; W(l) -0.85 4.37 2.38; W(l) -0.59 -3.80 2.11; W(l) 3.09 -1.54 2.13"}}, "notes": ["Past the top further bonds part, to give WCl3* + 2 Cl*, so the path doesn't end at the equation's products.", "Where a top lies below the reactants or the products, the barrier is only the rise to the higher of those."], "doubts": ["Some of these results are doubtful; see the notes after them."], "notes_on_the_results": {"doubts": ["In rev-vdW-DF2 2 of 5 starts of WCl5* didn't stay as they were. The lowest of those became WCl* + 4 Cl*, 2.68 eV below the given state, which may be short-lived.", "On PET-MAD 85 of 112 starts of WCl5* broke up, so it may split as it lands. Its state is only the lowest that stayed whole.", "The layer itself may not last. In rev-vdW-DF2 a structure of it in which a copy rose out of contact with the slab lay 0.14 eV lower, and was set aside."]}, "run_times": ["a search for a fragment's layers with the learned potential PET-MAD (112 atoms): 5,081 s on 16 vCPUs (AMD EPYC).", "anneals by molecular dynamics, and relaxations with a learned potential, and not DFT (107 atoms): 39 s on one shared H100.", "relaxations with a learned potential, and not DFT (107 atoms): 2 s on one shared H100.", "rev-vdW-DF2 relaxation of a slab in our DFT code, 5 runs (107 atoms): 163 to 372 s each on 16 vCPUs (AMD EPYC, Intel Xeon).", "rev-vdW-DF2 single point on a slab in our DFT code, with a search for lower electronic states, 4 runs (107 to 113 atoms): 27 to 498 s each on 16 vCPUs (AMD EPYC).", "a search for a fragment's poses with the learned potential PET-MAD (113 atoms): 1,923 s on 16 vCPUs (AMD EPYC).", "a search for a step's saddles with the learned potential PET-MAD (113 atoms): 1,058 s on 16 vCPUs (AMD EPYC).", "rev-vdW-DF2 search for a saddle and its ends in our DFT code, with the learned potential PET-MAD choosing the steps (113 atoms): 7,541 s on 16 vCPUs (Intel Xeon).", "r²SCAN+rVV10 single point on a slab in our DFT code, with a search for lower electronic states, 2 runs (107 to 113 atoms): 170 to 396 s each on 16 vCPUs (AMD EPYC, Intel Xeon).", "optB88-vdW single point on a slab in our DFT code, with a search for lower electronic states, 2 runs (107 to 113 atoms): 53 to 120 s each on 16 vCPUs (AMD EPYC, Intel Xeon).", "RPBE single point on a slab in our DFT code, with a search for lower electronic states, 2 runs (107 to 113 atoms): 47 to 53 s each on 16 vCPUs (AMD EPYC).", "rev-vdW-DF2 force constants of an adsorbate by finite differences in our DFT code (113 atoms): 898 s on 16 vCPUs (Intel Xeon)."]}